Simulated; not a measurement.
{"formula": "Cu10Ge3", "space_group": "P6_3/m", "property": "optical response and colour of a metal", "method": {"name": "r²SCAN", "program": "dft", "known_error": "In our tests on 21 metals, its reflectance near 633 nm missed the measured one by 4 percentage points in the median, but by 19 to 28 in copper, TiN and AuAl₂, and in an earlier test by 38 in VN."}, "notes": ["The spectrum is that of independent particles, without local fields or spin–orbit coupling. The free electrons' damping isn't calculated, but taken as 0.1 eV. The transitions between bands are smeared by 0.1 eV, and their lifetimes, which would smooth peaks and dips, are left out.", "A reflectance is a flat surface's at normal incidence, and the colour is that of its mirror reflection in daylight. They and ε are means over polarisations. The film is free-standing and has that mean ε, and the sunlight is AM1.5G. The sphere is far smaller than the wavelength, and a value for a range is a mean over photon energy.", "r²SCAN puts the filled d bands of Cu too high, so any transitions from them begin too low, in a true metal by some tenths of an eV.", "The lowest plasmon is taken as the first energy at which ε₁ rises through zero with an ε₂ under 2, or under 5 if that zero is sharp. The strongest peak of energy loss can lie far higher. Over 8 eV ε₁ often grazes zero, so the plasmon can be many eV wide, and another zero could have counted. Its energy hasn't been tested against measurement."], "caution": "The crystal's structure or ground state is in some doubt; see the notes after the results.", "structure": {"cell": {"a": 7.091, "c": 7.479}, "sites": [["Cu", "2b", 0, 0, 0], ["Cu", "2c", "1/3", "2/3", 0.25], ["Cu", "4f", "1/3", "2/3", 0.5868], ["Cu", "12i", 0.0262, 0.3503, 0.0819], ["Ge", "6h", 0.3213, 0.3036, 0.25]], "relaxed_in": "r²SCAN", "starting_structure": "a guess, made by putting other elements into another crystal's structure, and relaxing or resizing it with learned potentials"}, "values": {"unscreened_plasma_energy_of_free_electrons_eV": 5.61, "least_unscreened_plasma_energy_over_polarisations_eV": 5.36, "polarisation_of_plasmon_and_onset": "none, as they are those of the mean ε", "lowest_plasmon_eV": 14.62, "interband_onset_eV": null, "reflectance_percent": {"450 nm": 55, "550 nm": 64, "633 nm": 69, "650 nm": 69}, "permittivity_at_633_nm": {"ε1": -15, "ε2": 24}, "interband_ε2": {"0.5 eV": 62, "0.75 eV": 43, "1 eV": 28, "1.25 eV": 28, "1.5 eV": 34, "2 eV": 22, "3 eV": 13, "5 eV": 7.2}, "plasmonic_quality_−ε1/ε2_at_633_nm": 0.61, "colour_CIELAB": {"L*": 84, "a*": 3, "b*": 8, "C*": 8}, "sunlight_absorbed_by_an_opaque_piece_percent": 33, "daylight_through_a_10_nm_film_percent": 24, "width_of_hyperbolic_range_eV": 0.0, "absorption_of_a_small_sphere_in_water_um2_per_um3": {"400 to 700 nm": 16, "700 to 1350 nm": 4.3}, "mean_interband_ε2_from_800_to_2500_nm": 36}, "ground_state": {"method": "r²SCAN", "program": "dft", "energy_above_hull_meV_per_atom": 55, "magnetic_order": "none"}, "notes_on_the_results": {"notes": ["The free electrons' plasma energy is 5.61 eV (5.7 across c and 5.4 along c). With the transitions between bands, the lowest plasmon lies at 14.62 eV, where the mean ε₁ rises through zero and ε₂, with the free electrons' part, is 0.95.", "Up to 8 eV, the mean ε₂ of the transitions between bands has a local peak of 34 at 1.5 eV. It is already over 1 at 0.3 eV, the lowest energy that is looked at, so no onset is given. A clear window, in which it stays under 1 just above the plasmon, is looked for only where the plasmon lies under 5 eV.", "At 633 nm, depending on the polarisation, it reflects 67% across c and 73% along c, a contrast of 6 points.", "The absorption of a small sphere of it in water has no strong, clear peak between 0.5 and 5 eV, but rises to 69 μm² per μm³ by 5 eV. The sphere's plasmon needs ε₁ near −3.5 and a small ε₂.", "From 1.04 eV to 1.45 eV, ε₁ is negative for one polarisation and positive for another. But to count as hyperbolic it has to be larger in size than ε₂ in both, and no such range is 0.05 eV wide. Within that stretch it comes nearest at 1.20 eV, where ε is −17 + 21i across c and 6.4 + 44i along c.", "The remaining notes are on the crystal's structure and ground state.", "Another structure of this formula, one built by analogy with a form of Cu₁₀Sn₃, in space group P6_3, lies 19 meV per atom below the crystal."]}, "run_times": {"this_property": ["r²SCAN single point with independent-particle optics (26 atoms, 6×6×6 k-mesh, 337 bands, k·p interpolation between the k-points): 61 s on 16 vCPUs (AMD EPYC)."]}}